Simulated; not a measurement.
{"formula": "Fe6RhIr", "space_group": "P4/mmm", "property": "plasma frequency and Fermi velocity", "method": {"name": "r²SCAN", "program": "The DFT code and BoltzTraP2 26.3.1", "known_error": "In our tests on 28 metals, its plasma frequencies missed the measured ones by 13% in the median and were mostly too high, most of all in the magnets Fe and FeSn, at 1.7 and 2.6 times the measured."}, "notes": ["BoltzTraP2 interpolated the bands from 189 irreducible k-points. The sums over the Fermi surface are at 300 K, without spin–orbit coupling. The plasma frequency is Drude's, unscreened. All electrons are taken to have one mean free path λ, which isn't calculated. Correlations that make electrons heavier are left out.", "These are the figures of the magnetic order that is given, and can change much with that order.", "The remaining notes are on the crystal's structure and ground state.", "r²SCAN puts the magnetic metals Cr, Fe and Co too low in energy beside many of their compounds, so one that has been made can seem unstable, most of all where that element is among its competing phases.", "The magnetic orders were compared without spin–orbit coupling, which is strong on Rh and Ir, and can change which is lowest.", "r²SCAN can give a metal moments that are too large, or that the real one lacks, and can choose the wrong order."], "structure": {"cell": {"a": 4.154, "c": 5.867}, "sites": [["Fe", "1a", 0, 0, 0], ["Fe", "1d", 0.5, 0.5, 0.5], ["Fe", "4i", 0, 0.5, 0.2507], ["Rh", "1b", 0, 0, 0.5], ["Ir", "1c", 0.5, 0.5, 0]], "relaxed_in": "r²SCAN", "starting_structure": "a calculated one from the Open Quantum Materials Database"}, "values": {"plasma_frequency_eV": 5.28, "rms_fermi_velocity_1e5_m_per_s": 6.88, "resistivity_times_mean_free_path_1e-16_ohm_m2": 13.9, "lowest_plasma_frequency_eV": 5.24, "highest_plasma_frequency_eV": 5.36, "resistivity_times_mean_free_path_along_best_axis_1e-16_ohm_m2": 13.3, "resistivity_times_mean_free_path_along_worst_axis_1e-16_ohm_m2": 14.2, "spin_polarisation_of_current_percent": 43}, "ground_state": {"method": "r²SCAN", "program": "dft", "energy_above_hull_meV_per_atom": 13, "magnetic_order": "ferromagnetic"}, "notes_on_the_results": {"notes": ["The plasma frequency is 5.24 eV in the ab plane and 5.36 along c, with a root mean square of 5.28.", "The resistivity times λ is 14.2 × 10⁻¹⁶ Ω m² in the ab plane and 13.3 along c, with a harmonic mean of 13.9.", "The mean plasma frequency is 4.46 eV for the majority spin and 2.83 eV for the minority spin, which add in squares. In these sums the two spins have 0.10 and 0.18 states per eV and atom, with root-mean-square velocities of 9.67 and 4.61 × 10⁵ m/s. With one relaxation time, the current's spin polarisation is 43%, in favour of the majority spin."]}, "run_times": {"this_property": ["r²SCAN single point with band energies, 3 runs (8 atoms, 864 k-points, spin-polarised): from 15 s (bands at 84 k-points) to 26 s (bands at 320 k-points) on 16 vCPUs (AMD EPYC), summing to 63 s.", "BoltzTraP2, band interpolation and Boltzmann transport, 2 runs (8 atoms, 22 bands): 22 s (189 irreducible k-points) and 23 s (84 irreducible k-points) on 4 vCPUs (AMD EPYC).", "Together these used 20 vCPU-minutes."]}}